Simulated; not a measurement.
{"formula": "CaRhGa2", "space_group": "Pnma", "property": "relaxed structure and formation energy", "method": {"name": "r²SCAN", "program": "dft", "known_error": "On alloys and other crystals with few anions or none in our tests, it missed measured formation enthalpies by 0.05 eV per atom and volumes by 1.5% on average. Its competing phases and elements may have used any of our builds. Put on one zero, their energies agreed within 0.13 meV per atom in nine of ten, but about one magnetic run in fifty ended in another state."}, "notes": ["A learned potential took the relaxation's first steps, and DFT finished it. No distortion of lower symmetry was looked for, except any that an order of spins or orbitals brings, so the crystal may be unstable against one.", "In our tests the cohesive energies of 22 transition metals missed by 0.4 eV per atom on average, and a compound carries its elements' errors in proportion.", "The states at the Fermi level are averaged over about 0.1 eV.", "The formation energy is relative to fcc Ca, fcc Rh and α-Ga.", "Our list of phases has no other structure of this formula, so none was compared."], "structure": {"cell": {"a": 7.454, "b": 6.837, "c": 5.877}, "sites": [["Ca", "4c", 0.036, 0.25, 0.1108], ["Rh", "4c", 0.3631, 0.25, 0.8486], ["Ga", "8d", 0.1585, 0.0566, 0.5885]], "relaxed_in": "r²SCAN", "before_relaxation": {"source": "a calculated one from the Open Quantum Materials Database", "space_group": "Pnma", "cell": {"a": 7.524, "b": 6.937, "c": 5.868}, "sites": [["Ca", "4c", 0.0358, 0.25, 0.1112], ["Rh", "4c", 0.366, 0.25, 0.8497], ["Ga", "8d", 0.1613, 0.0556, 0.5891]]}}, "values": {"formation_energy_eV_per_atom": -0.718, "energy_above_hull_meV_per_atom": 0, "cohesive_energy_eV_per_atom": 4.02, "band_gap_eV": 0.0, "states_at_fermi_level_per_eV_per_atom": 0.31, "unenhanced_sommerfeld_coefficient_mJ_per_K2_per_mol_of_atoms": 0.73, "density_g_per_cm3": 6.26, "volume_Å3_per_atom": 18.72, "magnetic_order": "none", "dimensions_of_bonding": 3, "is_polar": false, "nearest_neighbours_Å": {"Rh–Ga": 2.53, "Ca–Rh": 2.88}, "neighbours": {"Ca": "3 Rh (1 at 2.88, 1 at 2.99 and 1 at 3.43 Å), 10 Ga at 3.10 to 3.46 Å and 2 Ca at 3.70 Å", "Rh": "6 Ga (4 at 2.53 and 2 at 2.59 Å) and 3 Ca (1 at 2.88, 1 at 2.99 and 1 at 3.43 Å)", "Ga": "3 Rh (2 at 2.53 and 1 at 2.59 Å), 2 Ga at 2.64 and 2.69 Å and 5 Ca at 3.10 to 3.46 Å [2 more Ga at 3.33 Å]"}, "shortest_distances_of_other_pairs_Å": {"Rh–Rh": 3.9}, "lowest_mixture_of_other_formulas": [{"formula": "CaRh2Ga2", "space_group": "I4/mmm", "share_of_atoms": 0.625, "formation_energy_eV_per_atom": -0.777, "structure_is_from": "OQMD"}, {"formula": "CaGa2", "space_group": "P6_3/mmc", "share_of_atoms": 0.375, "formation_energy_eV_per_atom": -0.601, "structure_is_from": "the Materials Project"}], "energy_above_that_mixture_meV_per_atom": -8}, "notes_on_the_results": {"notes": ["The hull is built from a list of measured and predicted phases of these elements, in the same method. Most of those were relaxed by a learned potential and then loosely by DFT, which in a few left the potential's cell as it was. Where a further search of such a phase's structure and magnetic order ended lower and lowers the hull, that result counts.", "The relaxed crystal is itself among the listed phases, one from OQMD.", "No lower state came from starting with parallel or opposed spins."]}, "run_times": {"relaxation_and_ground_state": ["The learned potential PET-MAD, first guess at the structure, which DFT may not use (16 atoms): 12 s on 4 vCPUs (AMD EPYC).", "r²SCAN single point, 3 runs (16 atoms): from 15 s (120 k-points, light settings) to 27 s (36 k-points, spin-polarised) on 4 vCPUs (AMD EPYC), summing to 58 s.", "r²SCAN single point, 8 runs: from 11 s (16 atoms, 120 k-points, spin-polarised, light settings) to 25 s (32 atoms, 54 k-points, spin-polarised, light settings) on 16 vCPUs (AMD EPYC), summing to 2.3 min.", "r²SCAN relaxation (16 atoms, 128 k-points, 5 steps): 16 s on 16 vCPUs (AMD EPYC).", "r²SCAN single point with band energies (16 atoms, 160 k-points, bands at 148 k-points): 36 s on 16 vCPUs (AMD EPYC).", "Together these used 55 vCPU-minutes."]}}